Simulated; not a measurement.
{"fragment": "ZrF2", "formula": "ZrF2", "face": "ZrSi₂(021)", "about": "Part of a network of reactions for the thermal atomic layer deposition of ZrSi2 on itself. The slab was cut from the crystal at rev-vdW-DF2's lattice (a = 3.698, b = 14.789, c = 3.674 Å), and is 8.9 Å thick, with its lowest 56% of atoms held and Si outermost. In rev-vdW-DF2 it had the lowest surface energy, by only 2.8%, of 36 endings of 9 low-index faces that aren't polar, each in its smallest cell, at chemical potentials midway between those of the film's equilibria with its two neighbouring solids. In rev-vdW-DF2's tests of this slab with Cl, CO and an adatom, a finer k-mesh than the energies' moved an energy of adsorption by up to 0.02 eV (1.3%), a wider cell (where the site was the same) by 0.03 eV (2.3%), and more held layers by 0.10 eV (7.1%), where the percentages are of those energies' mean size. By rev-vdW-DF2's static energies this ending would take up more Si even at the film's Si-poor limit, so a lone fragment here binds to a face that would probably be partly covered.", "method": "Plane-wave PAW DFT. rev-vdW-DF2 made the structures and vibrations, from starts that learned potentials proposed, and r²SCAN+rVV10, optB88-vdW and RPBE are single points on those structures. optB88-vdW is close kin to rev-vdW-DF2, so their agreement shows little, and RPBE has no dispersion, so it binds large fragments too weakly. A star marks what is adsorbed. Each fragment is alone in its cell on a clean face, where a film that grows is crowded and rough. Energies are electronic, with no zero-point energy unless they say so. The slab is Zr18Si36, with its lowest 30 atoms held, in a cell of 0.92 nm² by 25 Å, with a dipole correction. Its k-mesh is 2×2 shifted for structures and 3×3 for energies, which are extrapolated from a Gaussian smearing of 0.2 eV. Each energy had a search for lower electronic states. rev-vdW-DF2's also tested for a magnet, and the other methods have spin only where it found one. Free molecules and solids were relaxed in rev-vdW-DF2 too, in cells and meshes of their own, and each method has one cutoff for them and the slab. Atoms count as bonded within 1.22 times the sum of their covalent radii plus 0.1 Å, and hollows of different stacking aren't told apart. Wavenumbers are with the slab held still, so by the reduced mass the stretch of a bond to one of its atoms is too low, by up to about half where that atom is much the lighter.", "search": "The learned potential PET-MAD relaxed 112 starts, which were made by docking it at random sites. It then tried 64 changes to the lowest. Another learned potential relaxed 144 more starts. DFT relaxed 5 of the proposed structures.", "known_errors": ["Against 9 binding energies of H, O and small molecules on Ru, Rh and Ir, derived from measurements, the mean absolute error was 0.33 eV (29% of the mean size) in rev-vdW-DF2, 0.49 (43%) in r²SCAN+rVV10, 0.33 (29%) in optB88-vdW and 0.29 (25%) in RPBE. In rev-vdW-DF2, all of them were too strong. RPBE's error is mostly that of NH₃ and two alkanes, which it binds too weakly or not at all. In rev-vdW-DF2, 7 differences between them of over 0.2 eV (0.61 on average) were 25% off, and 100% had the right sign. So rev-vdW-DF2 missed our pass mark (0.2 eV and 25%, with differences under 50% off and 85% right in sign). Trends between faces are barely tested. No measured case had a halogen, a precursor or a large ligand, or was on Mo or a compound.", "In all 26 whole reactions that were checked against tabulated enthalpies (of metal halides, carbonyls and RuO₄), all four methods put the way from the gaseous precursor to the film too far uphill, by a mean 1.6 to 1.9 eV a molecule (47% to 57% of the mean size). Their spread doesn't show this error, and how it's shared among the steps is unknown.", "A random 75 early fragments were searched again, about three times as hard and from another seed. In rev-vdW-DF2 that found a state over 0.1 eV lower (3% of a mean formation energy) in 6 of them, by at most 0.8 eV. The larger ones among them had had about 50 to 65 starts on PET-MAD, where later ones have 112."], "formation_energy_eV": {"reaction": "Zr(solid) + 2 HF(g) → ZrF2* + H2(g)", "rev-vdW-DF2": -4.51, "r²SCAN+rVV10": -4.85, "optB88-vdW": -4.65, "RPBE": -4.08, "range": "0.77 eV, 17% of their mean size (0.34 eV without RPBE)", "signs": "agree"}, "in_rev-vdW-DF2": {"bonded": "Zr to 3 Si and 3 Zr; F to 1 Zr", "bonds_to_the_slab_Å": {"Zr1–Si(s)": [2.6, 2.72, 3.01], "Zr1–Zr(s)": [3.22, 3.45, 3.78], "F3–Zr(s)": [2.3]}, "own_bonds_Å": {"Zr1–F2": 1.91, "Zr1–F3": 2.03}, "bader_charge_e": 0.45, "bader_charges_e": {"Zr1": 1.89, "F2": -0.67, "F3": -0.76}, "work_function_eV": {"clean": 4.95, "with_it": 5.11}, "d_band_centre_of_the_bonded_atoms_when_clean_eV": 1.3, "largest_move_of_a_slab_atom_Å": 0.26, "wavenumbers_cm-1": "54 81 100 140 154 181 245 467 625", "poses_and_their_eV_above_it_on_the_structures_mesh": [["Zr to 3 Si and 3 Zr; F to 1 Zr", 0.0], ["Zr to 3 Si and 3 Zr; F to 1 Zr", 0.11], ["Zr to 3 Si and 3 Zr", 0.12]], "structure_Å": "Zr1 0.00 0.00 1.05; F2 0.79 -0.29 2.77; F3 -2.00 -0.32 1.25; Si(s) 0.22 0.03 -1.95; Zr(s) 2.54 -1.51 -1.30; Zr(s) -2.44 -0.45 -1.00; Zr(s) -0.35 2.66 -1.11; Si(s) 1.96 1.18 -0.42; Si(s) -0.06 -2.09 -0.50"}, "run_times": ["a search for a fragment's poses with the learned potential PET-MAD (57 atoms): 305 s on 16 vCPUs (Intel Xeon).", "relaxations with a learned potential, and not DFT (57 atoms): 23 s on one shared H100.", "rev-vdW-DF2 relaxation of a slab, 6 runs (54 to 57 atoms): 18 to 71 s each on 16 vCPUs (AMD EPYC, Intel Xeon).", "rev-vdW-DF2 single point on a slab, with a search for lower electronic states, 3 runs (54 to 57 atoms): 11 to 165 s each on 16 vCPUs (AMD EPYC, Intel Xeon).", "r²SCAN+rVV10 single point on a slab, with a search for lower electronic states, 2 runs (54 to 57 atoms): 46 to 105 s each on 16 vCPUs (AMD EPYC, Intel Xeon).", "optB88-vdW single point on a slab, with a search for lower electronic states, 2 runs (54 to 57 atoms): 32 to 50 s each on 16 vCPUs (AMD EPYC, Intel Xeon).", "RPBE single point on a slab, with a search for lower electronic states, 2 runs (54 to 57 atoms): 16 to 19 s each on 16 vCPUs (AMD EPYC).", "rev-vdW-DF2 force constants of an adsorbate by finite differences in the DFT code (57 atoms): 164 s on 16 vCPUs (AMD EPYC)."]}